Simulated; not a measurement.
{"formula": "CuMn2O4", "space_group": "Imma", "property": "magnetic ground state among collinear orders", "method": {"name": "r²SCAN+U (U = 3 eV on Cu and 1.7 eV on Mn)", "program": "dft", "known_error": "On oxides and halides with a U in our tests, it told rightly whether a magnet has a net moment or is an antiferromagnet in 158 of 184, missed measured ordered moments by 0.3 μB on average, and gave an order to 10 of 11 that really have none. Its competing phases and elements may have used any of our builds. Put on one zero, their energies agreed within 0.13 meV per atom in nine of ten, but about one magnetic run in fifty ended in another state."}, "notes": ["The moments are spins alone, and a site's is that within a sphere whose radius is about 0.4 of its atom's shortest bond.", "A label such as Mn1 counts that element's sites, in the structure's order."], "caution": "Some of these results are doubtful; see the notes after them.", "structure": {"cell": {"a": 5.763, "b": 5.794, "c": 8.816}, "sites": [["Cu", "4e", 0, 0.25, 0.6164], ["Mn", "4a", 0, 0, 0], ["Mn", "4c", 0.25, 0.25, 0.25], ["O", "8h", 0, 0.0301, 0.2496], ["O", "8i", 0.2241, 0.25, 0.0286]], "relaxed_in": "r²SCAN+U (U = 3 eV on Cu and 1.7 eV on Mn)", "starting_structure": "a calculated one from the Materials Project"}, "values": {"magnetic_order": "ferromagnetic", "kind_of_order_is_decided_in_this_method": false, "net_moment_μB_per_formula_unit": 7.0, "magnetisation_T": 1.11, "site_moments_μB": {"Cu": -0.16, "Mn1": 3.46, "Mn2": 2.86, "O2": -0.07}, "list_of_orders": [{"order": "parallel spins", "energy_meV_per_magnetic_atom": 0}, {"order": "spins opposed in none of the Mn2–Mn2 pairs at 2.88 Å, all of the Mn1–Mn1 pairs at 2.90 Å and half of the Mn1–Mn2 pairs at 3.01 Å", "energy_meV_per_magnetic_atom": 11.0}, {"order": "spins opposed in all of the Mn2–Mn2 pairs at 2.88 Å, all of the Mn1–Mn1 pairs at 2.90 Å and half of the Mn1–Mn2 pairs at 3.01 Å", "energy_meV_per_magnetic_atom": 18.4}]}, "ground_state": {"method": "r²SCAN+U", "program": "dft", "energy_above_hull_meV_per_atom": 25}, "notes_on_the_results": {"notes": ["By their coarse meshes of k-points, the list's energies can be several meV off.", "The crystal's relaxation began in space group C2/m with 14 atoms in the primitive cell, and ended within 0.03 Å of the higher symmetry of space group Imma.", "This is the lowest state found from 16 collinear starts. The list's distances and energies, per Mn, are from rougher runs with fewer k-points, on the structure relaxed from parallel spins. With the two compared states relaxed and with the full k-points, the best other state lies 8.1 meV per Mn higher. The gap depends on the magnetic order: on the k-points of the final runs in r²SCAN+U, an order with opposed spins at +8.1 meV per Mn has a gap of about 0.7 eV, where the given order has none. The list leaves out further states, from +22 up.", "The electrons with a U may settle in several states, and this is the lowest that a search found in this cell.", "It is a half-metal, with its gap in the minority spin.", "The crystal comes out as a metal with its U, which suits insulators: a U favours moments, and an order of charges or orbitals that would open a gap can be missed."]}}